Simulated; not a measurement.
{"formula": "LaTaS4", "space_group": "I4_1/amd", "property": "Seebeck coefficient against doping and temperature", "of": {"carriers": "electrons"}, "method": {"name": "Boltzmann equation at a constant relaxation time, on HSE06's bands with spin–orbit coupling, as our own script fitted them to its levels and r²SCAN's", "program": "The DFT code and BoltzTraP2 26.3.1", "known_error": "In our only tests with gaps over 1 eV in r²SCAN, on three oxides and TiCoSb, whose gaps reach 2.2 eV, it fell short of all 14 measured coefficients, typically by a third."}, "notes": ["BoltzTraP2 interpolated the bands from 79 k-points that symmetry leaves distinct, and misses further points near the edges by about 2 meV.", "Each mass is that of one parabolic band with as many electrons and the same conductivity or Seebeck coefficient.", "The values without an axis are for grains of all orientations side by side.", "While one sign of carrier conducts, the coefficient depends on how the relaxation time changes with energy, and not on its length. The second set of values has scattering in proportion to the density of states, which in doped crystals missed measurements by more, nearly always falling short, and sometimes had the wrong sign.", "The highest power factor is sought among the dopings of 10¹⁷ to 10²¹ per cm³ that give the coefficient the carriers' own sign, and leave the Fermi level within 0.5 eV of the gap.", "Doping only moves the Fermi level in the static crystal's bands, which is crude at 10²¹ per cm³. Phonon drag and polarons are left out, and whether the crystal can be so doped or so heated isn't calculated.", "The remaining notes are on the crystal's structure and ground state.", "The gap in r²SCAN+rVV10 is typically 20 to 30% too narrow, by our tests."], "values": {"net_doping_per_cm3": [1e+18, 1e+19, 1e+20, 1e+21], "seebeck_coefficient_microvolt_per_K": {"300 K": [-447, -253, -95, -26], "600 K": [-542, -346, -165, -46], "900 K": [-599, -402, -213, -61]}, "seebeck_coefficient_with_scattering_by_density_of_states_microvolt_per_K": {"300 K": [-396, -204, -60, -14], "600 K": [-486, -290, -116, -21], "900 K": [-541, -344, -159, -27]}, "seebeck_coefficient_by_axis_microvolt_per_K": {"a": {"300 K": [-447, -254, -96, -28], "600 K": [-543, -347, -166, -48], "900 K": [-601, -404, -215, -62]}, "c": {"300 K": [-447, -253, -94, -24], "600 K": [-541, -345, -164, -44], "900 K": [-598, -400, -212, -59]}}, "conductivity_over_relaxation_time_1e18_per_ohm_m_s": {"300 K": [0.042, 0.42, 3.9, 33], "600 K": [0.039, 0.39, 3.7, 31], "900 K": [0.037, 0.37, 3.5, 29]}, "conductivity_over_relaxation_time_by_axis_1e18_per_ohm_m_s": {"a": {"300 K": [0.029, 0.29, 2.7, 24], "600 K": [0.027, 0.27, 2.6, 23], "900 K": [0.026, 0.26, 2.5, 21]}, "c": {"300 K": [0.068, 0.68, 6.3, 50], "600 K": [0.063, 0.63, 6.0, 49], "900 K": [0.059, 0.59, 5.7, 45]}}, "fermi_level_above_the_conduction_band_bottom_eV": {"300 K": [-0.07, -0.01, 0.1, 0.42], "600 K": [-0.2, -0.08, 0.08, 0.42], "900 K": [-0.35, -0.17, 0.04, 0.4]}, "conductivity_mass_in_electron_masses": {"300 K": [0.67, 0.68, 0.72, 0.87], "600 K": [0.72, 0.72, 0.76, 0.9], "900 K": [0.77, 0.77, 0.79, 0.98]}, "seebeck_mass_in_electron_masses": {"300 K": [0.7, 0.7, 0.73, 0.88], "600 K": [0.73, 0.73, 0.75, 0.77], "900 K": [0.76, 0.76, 0.77, 0.69]}, "highest_power_factor_over_relaxation_time_1e10_W_per_m_K2_s": {"300 K": 3.7, "600 K": 10, "900 K": 19}, "doping_at_that_power_factor_per_cm3": {"300 K": 5e+19, "600 K": 2e+20, "900 K": 3e+20}, "seebeck_coefficient_at_that_power_factor_microvolt_per_K": {"300 K": -130, "600 K": -121, "900 K": -140}, "gap_of_these_bands_eV": 2.49}, "structure": {"origin_choice": 2, "cell": {"a": 9.308, "c": 7.774}, "sites": [["La", "4a", 0, 0.75, 0.125], ["Ta", "4b", 0, 0.25, 0.375], ["S", "16h", 0, 0.0616, 0.1924]], "relaxed_in": "r²SCAN+rVV10", "starting_structure": "a calculated one from the Alexandria database"}, "ground_state": {"method": "r²SCAN+rVV10", "program": "dft", "energy_above_hull_meV_per_atom": 68, "magnetic_order": "none"}, "notes_on_the_results": {"notes": ["The bands are r²SCAN's, corrected by a fit to HSE06's own levels at 36 k-points. Near the edges the fit misses a point that is left out of it by about 7 meV, on average.", "The bands have a gap of 2.49 eV, against a gap of 1.97 eV in r²SCAN with spin–orbit coupling. HSE06 places f bands only roughly, so these results would be unreliable if the narrow f bands of La lay near a band edge, which this calculation doesn't tell.", "Within 0.3 eV of their bottom, the conduction bands have minima at Γ (one valley)."]}, "run_times": {"this_property": ["r²SCAN single point, 2 runs (12 atoms): 6 s (3×3×3 k-mesh) and 9 s (5×5×5 k-mesh) on 4 vCPUs (AMD EPYC).", "r²SCAN single point with band energies, 2 runs (12 atoms, 3×3×3 k-mesh): 9 s (bands at 9 k-points) and 11 s (bands at 37 k-points) on 4 vCPUs (AMD EPYC).", "r²SCAN+SOC single point with band energies, 4 runs (12 atoms, 3×3×3 k-mesh): from 6 s (bands at 18 k-points) to 20 s (bands at 81 k-points) on 16 vCPUs (AMD EPYC), summing to 40 s.", "r²SCAN+SOC single point with band energies (12 atoms, 3×3×3 k-mesh, bands at 4 k-points): 11 s on 4 vCPUs (AMD EPYC).", "Gaussian-process model of a hybrid's correction to the bands, 3 runs: 1 to 2 s each on 4 vCPUs (AMD EPYC), summing to 4 s.", "HSE06+SOC single point with band energies, 2 runs (12 atoms, 3×3×3 k-mesh, light settings): 81 s (bands at 12 k-points) and 2.6 min (bands at 18 k-points) on 16 vCPUs (AMD EPYC).", "BoltzTraP2, band interpolation and Boltzmann transport (12 atoms, 11 bands, 79 irreducible k-points): 5 s on 4 vCPUs (AMD EPYC).", "BoltzTraP2, band interpolation and search for valleys (12 atoms, 11 bands, 79 irreducible k-points): 3 s on 4 vCPUs (AMD EPYC).", "Together these used 77 vCPU-minutes."]}}